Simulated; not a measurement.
{"series": "Knocking S, kicked with any ligands of its own, off bare Mo(100), along the normal, after a modification (added S)", "what_changes": "the coverage, and with it the site", "about": "These values are gathered from the members' own records, and the series may have further members that aren't given here. A pair of members is compared in the methods that have both. The methods disagree on it if two put it in opposite orders, each by more than any stated margin, and it's otherwise too close to tell if one is within that margin. Signs are counted likewise. A percentage is null where the mean size is within the margin. Agreement between methods doesn't show that they're right.", "quantities": [{"quantity": "the least kick that takes it off, in eV", "methods_and_checks": ["Molecular dynamics in r²SCAN in VASP, on few k-points, with each threshold found to within 3%. Where surfaces are compared, each has one site, chosen for its few bonds to the host, and beside a foreign atom if any is. It needn't be the easiest site. A group's atoms all get the same velocity, and the threshold for a recoil of just one of them could be quite different. A sample was searched again in other functionals. Three thresholds in r²SCAN were checked against electron-beam damage. A threshold's largest part is the energy to free an atom, which was checked by 24 elements' cohesive energies, without zero-point or spin–orbit terms. In r²SCAN those are a mean of 0.36 eV (6%) off, and the differences between elements 0.51 eV (25%), of which 94% have the right sign. The three thresholds meet the marks that were set beforehand, but those differences miss theirs, of 20%, so a comparison between elemental solids is rough."], "members": [{"member": "1 in the cell, or 1.3 per nm²: S from atom 56, with 5 bonds to Mo", "note": "Its own record lists doubts.", "r²SCAN": 7.18}, {"member": "4 in the cell, or 5.1 per nm²: S from atom 36, with 5 bonds to Mo", "r²SCAN": 7.23}, {"member": "6 in the cell, or 7.6 per nm²: S from atom 61, with 5 bonds to Mo", "r²SCAN": 5.71}, {"member": "8 in the cell, or 10.1 per nm²: S from atom 26, with 4 bonds to Mo", "r²SCAN": 5.53}, {"member": "12 in the cell, or 15.2 per nm²: S from atom 58, with 3 bonds to Mo", "r²SCAN": 6.2}]}, {"quantity": "the frozen removal energy, in eV", "methods_and_checks": ["In VASP, on few k-points. The energy to take the kicked atoms far away with every atom frozen, theirs and the slab's, as single points on the r²SCAN structure. The slab and the free atoms are each neutral, and each the lowest that a few starting spins led to. The other methods start from r²SCAN's electronic states, and only rVV10 has long-range dispersion. Nothing relaxes, so it's more than a desorption energy. It can't be measured."], "members": [{"member": "1 in the cell, or 1.3 per nm²: S from atom 56, with 5 bonds to Mo", "note": "Its own record lists doubts.", "r²SCAN": 6.94, "r²SCAN+rVV10": 7.12, "PBEsol": 7.39, "RPBE": 6.3}, {"member": "4 in the cell, or 5.1 per nm²: S from atom 36, with 5 bonds to Mo", "r²SCAN": 6.91, "r²SCAN+rVV10": 7.13, "PBEsol": 7.44, "RPBE": 6.18}, {"member": "6 in the cell, or 7.6 per nm²: S from atom 61, with 5 bonds to Mo", "r²SCAN": 5.53, "r²SCAN+rVV10": 5.76, "PBEsol": 6.19, "RPBE": 4.97}, {"member": "8 in the cell, or 10.1 per nm²: S from atom 26, with 4 bonds to Mo", "r²SCAN": 5.4, "r²SCAN+rVV10": 5.64, "PBEsol": 6.1, "RPBE": 4.89}, {"member": "12 in the cell, or 15.2 per nm²: S from atom 58, with 3 bonds to Mo", "r²SCAN": 5.96, "r²SCAN+rVV10": 6.17, "PBEsol": 6.54, "RPBE": 5.41}], "agreement": {"margin": 0.1, "all methods": {"on_each_member's_sign": {"agree": 5, "disagree": 0}, "on_each_pair's_order": {"agree": 8, "disagree": 0, "too_close_to_tell": 2}}, "r²SCAN+rVV10 against r²SCAN": {"on_each_member's_sign": {"agree": 5, "disagree": 0}, "on_each_pair's_order": {"agree": 9, "disagree": 0, "too_close_to_tell": 1}, "mean_difference": 0.216, "mean_absolute_difference_as_percent_of_the_mean_size": 3.5, "mean_absolute_difference_in_changes_between_members_as_percent_of_their_mean_size": 3.1}, "PBEsol against r²SCAN": {"on_each_member's_sign": {"agree": 5, "disagree": 0}, "on_each_pair's_order": {"agree": 8, "disagree": 0, "too_close_to_tell": 2}, "mean_difference": 0.584, "mean_absolute_difference_as_percent_of_the_mean_size": 9.5, "mean_absolute_difference_in_changes_between_members_as_percent_of_their_mean_size": 14.1}, "RPBE against r²SCAN": {"on_each_member's_sign": {"agree": 5, "disagree": 0}, "on_each_pair's_order": {"agree": 8, "disagree": 0, "too_close_to_tell": 2}, "mean_difference": -0.598, "mean_absolute_difference_as_percent_of_the_mean_size": 9.7, "mean_absolute_difference_in_changes_between_members_as_percent_of_their_mean_size": 11.9}}}]}